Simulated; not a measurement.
{"formula": "Rb2VCl6", "space_group": "Immm", "property": "magnetic ordering temperature, exchange couplings and magnons", "method": {"name": "r²SCAN+U+rVV10 (U = 1 eV on V) fit to collinear orders' energies, with a classical Monte Carlo", "program": "The DFT code and UppASD 6.0.2", "known_error": "On oxides and fluorides with a U it was mostly too low, and came within a quarter of the measured ordering temperature for 7 of 9 in our first test but only 1 of 11 in a second, where it gave 0.1 to 2 times the measured one, and it was far too high for a ferromagnetic iodide."}, "notes": ["These values belong to the calculated collinear order, which may well not be the real one, and another order would have others.", "The couplings are from the energies of collinear orders, with the relaxed crystal held. 12 runs were made, in cells of up to 36 atoms. The k-meshes have 24 to 60 points.", "The Curie–Weiss temperature is much rougher than an ordering temperature, and can have the wrong sign where couplings compete.", "A coupling's neighbours are the number of such pairs that an atom of its first site has, on average.", "With the same couplings, quantum spins S would have mean-field and Curie–Weiss temperatures (S + 1)/S times as large as these classical ones.", "With a U the couplings and magnons may still be too strong. Classical spins order too low, which can hide that in the temperature.", "The remaining notes are on the crystal's structure and ground state.", "In our tests on five chlorides and bromides, the gap in r²SCAN with a U was up to 1.5 eV too narrow.", "r²SCAN+U+rVV10 can choose the wrong magnetic order, or give one to a crystal that really has none.", "A U can give moments to a compound with one d electron that really has none, as it does the metal SrVO₃, and VO₂, whose ions really pair.", "With a U, an order of the d orbitals can distort a crystal far more than it really does."], "caution": "The crystal's structure or ground state is in some doubt; see the notes after the results.", "structure": {"cell": {"a": 6.854, "b": 6.891, "c": 9.959}, "sites": [["Rb", "4i", 0, 0, 0.2503], ["V", "2b", 0, 0.5, 0.5], ["Cl", "4j", 0.5, 0, 0.2346], ["Cl", "8n", 0.2629, 0.238, 0]], "relaxed_in": "r²SCAN+U+rVV10 (U = 1 eV on V)", "starting_structure": "a guess, made by putting other elements into another crystal's structure, and relaxing or resizing it with learned potentials"}, "values": {"curie_temperature_K": 1.9, "mean_field_temperature_K": 2.6, "curie_weiss_temperature_K": 2.6, "model_keeps_the_order": true, "magnon_bandwidth_meV": 3.3, "spin_wave_stiffness_meV_Å2": 8.7, "exchange_stiffness_pJ_per_m": 0.02, "mean_spins_with_what_they_induce_μB": {"V": 1.0}, "chief_couplings": [{"pair": "V–V", "distance_Å": 6.85, "neighbours": 2, "J_meV": -0.06}, {"pair": "V–V", "distance_Å": 6.89, "neighbours": 2, "J_meV": -0.01}, {"pair": "V–V", "distance_Å": 6.96, "neighbours": 8, "J_meV": 0.1}]}, "ground_state": {"method": "r²SCAN+U+rVV10", "program": "dft", "energy_above_hull_meV_per_atom": 0, "magnetic_order": "ferromagnetic", "kind_of_order_is_decided_in_this_method": false}, "notes_on_the_results": {"notes": ["They are fitted to E = −Σ J e·e over pairs of unit vectors, so a positive J favours parallel spins. There are 3 couplings, out to 7.0 Å, which take in those of longer bonds. The fit misses the energies by 0.00 meV per spin, where those energies span 0.82 meV per spin.", "All of one atom's couplings add up to: V +0.67 meV.", "In the model this order is stable against every small turn, so no spiral, canting or other order lies lower.", "The magnons are from linear spin-wave theory without anisotropy. Their stiffness is the geometric mean of three principal values that run from 3.7 to 20 meV Å².", "The remaining notes are on the crystal's structure and ground state.", "The crystal's structure is within 0.1 Å of space group I4/mmm.", "The crystal's relaxation began in space group I4/mmm with 9 atoms in the primitive cell, and didn't keep that symmetry.", "The magnetic order is undecided, since the lowest states are too close to rank with confidence.", "The gap depends on the order: in r²SCAN+U+rVV10 and on the same k-points, another state, with opposed spins and no net moment, has a gap that is 0.26 eV wider."]}, "run_times": {"this_property": ["r²SCAN+U+rVV10 single point, 12 runs (spin-polarised): from 12 s (18 atoms, 36 k-points) to 52 s (36 atoms, 24 k-points) on 16 vCPUs (Intel Xeon), summing to 6.2 min.", "UppASD, classical Heisenberg Monte Carlo temperature scan with the model's ground state and spin waves (1 spin and 6 couplings per cell, supercells of some thousands of spins): 26 s on 16 vCPUs (AMD EPYC).", "Together these used 1.8 vCPU-hours."]}}